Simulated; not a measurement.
{"film": "amorphous In–Si–Zn oxide (In:Si:Zn = 3:1:2)", "defect": "a proton", "series": "Protons in whole cells of amorphous oxides, from film to film", "method": "Plane-wave PAW DFT in our DFT code, at the one k-point (¼, ¼, ¼) and at the film's own fixed lattice. r²SCAN found the structures, with the middle of a smooth cutoff at 330 eV in the searches and then at 540 eV. HSE06, DD-PBE0 and HISS are single points at those structures, at 510 eV. DD-PBE0 has 1/ε∞ = 0.282 of exact exchange, by the film's calculated ε∞, and HISS is a double range-separated hybrid. An even number of electrons was relaxed without spin, and then tested for a lower magnetic state in r²SCAN, but not in the hybrids. \"HSE06, relaxed\" has each structure converged again in HSE06. The search alone was at the k-point (½, ½, ½). A site is named by the metals about its O in the perfect film. The proton was relaxed from three starts on every O, and from more on the lower ones, with no anneal of the film. The hydride was relaxed in holes throughout the cell, and again about the lowest. A minimum or a hop wasn't kept if its atoms that move over 0.5 Å are 20 or more, and form a chain across the cell, and so join their own images. A glass can relax for good when it's disturbed. So at low or limiting minima the defect was undone and the film relaxed, and any gain of over 0.05 eV was added back there, and at each minimum that is nearer to that film than to the first. That test can miss a gain, so a low site may still owe some of its depth to one. It can also find a gain that a form hadn't taken, which puts that form too high. At −1, H was also searched throughout the cell as a hydroxyl beside two electrons that metals trap, mostly by drawing two metals together as the O between them made way, or by making room for a lone pair on any Sn, Sb or Ge. That search was at (¼, ¼, ¼), and passed over any form whose undoing left the glass itself lower. Each such form has its own correction for images. It had no hops, so how fast it arises is unknown. The table's energies are r²SCAN single points at 540 eV on the search's structures. An O's lowest minimum may also be one that the search for hops came upon, and the low sites were searched hardest. The cell's lowest were relaxed again at 540 eV. A formation energy has the Fermi level at the same method's conduction edge, with the atoms at rest, counts O from ½O₂ and H from ½H₂, and has Kumagai and Oba's correction for a charge's images, as the mean over the cell's converged structures at that charge. The level is the Fermi level at which the lowest forms that were found at the two charges tie, wherever they lie in the cell. It's counted from that edge, so one in the gap is negative. Lengths, charges and harmonic wavenumbers are r²SCAN's. A metal counts as bonded to O and to H within 2.65 and 2.45 Å for In, 2.15 and 1.95 Å for Si and 2.5 and 2.25 Å for Zn. A bond to O is broken or made if it passes that by 0.15 Å on both sides.", "film's_making": "The film is modelled by 6 cubic and periodic cells of 145 atoms, with no surface and no hydrogen of their own. They're fully oxidised (In at +3, Si at +4, Zn at +2), so no cation dopes them, and they have no carriers. A learned potential cooled each from a melt, at 30 K/ps from 1,900 to 700 K, at no pressure. Its cations began mixed at random, and cells so small can't show whether they would separate. r²SCAN relaxed the cells to zero pressure, though a cube keeps a shear stress, mostly of 1 to 2 GPa, and aged them: it put a vacancy (neutral, and +2) or a proton at each O, or a hydride beside each metal atom, relaxed, undid that and relaxed again, and kept forms that were over 0.04 eV lower with no O–O or metal–metal bond. A wider search can still find lower ones. A sputtered or ALD film isn't made so, and its structure may differ.", "known_errors": "The following tests are of the same methods in amorphous In–Ga–Zn oxides, and not in this film. In six cells of different compositions, r²SCAN's search for the proton went on with more starts at every O and about 70% more hops, which lowered the lowest site in one, by 0.06 eV. An anneal by a learned potential, of 32 ps at up to 900 K, then led to a deeper site in two, by 0.12 and 0.18 eV (9 and 15% of the long-range barrier), or in all six, by up to 0.5, if changes that span the cell count. None of those cells was of lowered density. Some of a site's depth in a hybrid may be a gain of the film's that r²SCAN lacks. The remaining tests were of defects at single sites in such films. Forms in five compositions were relaxed again in cells eight times as large, in r²SCAN at the lower cutoff and with no new search. Some bare vacancies then gave their electrons to the band, and fell by 0.4 to 1.5 eV (30% of r²SCAN's gap or more), so the small cell can hold forms that a film wouldn't. They were all three neutral ones whose filled level lay within 0.3 eV of the conduction edge, three of 13 from there to 0.7, and seven of nine at +1 within 0.6, but none of 13 deeper forms. With electrons kept at the defect, 39 levels moved by 0.05 eV (root mean square; 4% of that gap), and 81 formation energies by 0.06, but 20 others, in which more than five atoms move over 0.5 Å, by 0.18 (15%). At the same structures, 16 r²SCAN levels differed in VASP by 0.04 eV, and 40 formation energies by 0.07 (root mean squares; 3 and 5% of the gap). From each method's conduction edge, 29 levels lay on average 0.57 eV higher in r²SCAN than in the RPA with G₀W₀'s edge, and 0.40 higher in HSE06 (19 and 14% of G₀W₀'s gap). DD-PBE0's and HISS's differed from the RPA's by 2 and 5% of it (root mean squares), though their gaps are 17% wider. Those tests were made before the hydroxyl was searched at −1. With about twice the starts its energy stayed within 0.05 eV at 17 of 24 sites, fell at six, by up to 0.3 eV (about 25% of r²SCAN's gap), and rose at one, by 0.4. A site then also starts from the whole cell's other minima, which lowered about one in eight, by a median of 0.3 eV and up to 1.2. Others may be missed by as much. In cells eight times as large, 20 forms with two electrons trapped beside one H were relaxed again too. Five of the nine whose filled level lay over r²SCAN's conduction edge or within 0.3 eV of it gave them to the band, but none of 11 deeper ones. With their electrons kept, their levels moved by 0.05 eV (root mean square; 3% of r²SCAN's gap). With the hydroxyl, 13 r²SCAN levels differed in VASP by 0.02 eV (2% of the gap), and 11 lay on average 0.57 eV over the RPA's, HSE06's 0.36 over, DD-PBE0's 0.04 under and HISS's 0.06 over (19, 12, 1 and 2% of G₀W₀'s gap). The correction for images puts its whole charge at the H, which by a model of two point charges lowers its level by about 0.02 eV.", "lab_check": "Nothing that this method gives for defects in this film has been checked against measurements. Against six measured amorphous oxides with Sn or Mg, HSE06's gaps were on average 31% too narrow, and HISS's and DD-PBE0's 12 and 15% off (root mean squares). What follows is of the same method in oxides of In, Ga and Zn alone. We found no measured thermodynamic level or formation energy of this defect in an amorphous film, so those and their trends with composition are unchecked. r²SCAN and HSE06 make H a shallow donor in crystalline ZnO, In₂O₃ and β-Ga₂O₃, as H or muonium is observed to be, while DD-PBE0 and HISS put its (+1/−1) level 0.3 eV under β-Ga₂O₃'s conduction edge. In dense amorphous InGaZnO₄ each method makes the lowest H⁺ stabler than the lowest H⁻ up to the conduction edge, in all eight cells, and in HSE06 no neutral atom was stable at any of 58 sites, as measured carriers and muons imply. A hydroxyl beside two trapped electrons, which was searched after that check, is stabler than the cell's lowest H⁺ at the edge in one of them in DD-PBE0 and HISS, and in none in r²SCAN or HSE06. With no bar set, H⁻'s filled level there (at the 50 or so sites where it stood out from the valence band) was on average 27% shallower in HSE06 than a measured state that grows with H but may be OH's, and 3 to 6% deeper in HISS and DD-PBE0. Five of hydrogen's harmonic wavenumbers in crystalline ZnO and In₂O₃ were 5.3% from measured ones in r²SCAN (root mean square, with the stretches' anharmonicity taken out), which just misses our bar of 5%. HSE06's gap of amorphous InGaZnO₄ is 21% under measured ones, and DD-PBE0's and HISS's are 8 to 9% over.", "cell": {"name": "cell 4", "atoms": "In30 Si10 Zn20 O85", "side_Å": 12.19, "film's_density_g/cm³": 5.81, "defects_per_cm³": "6e+20"}, "table_in_r²SCAN": {"columns": "the O and its metals; and at its lowest minimum, H's distances to that O and to the next in Å, the furthest move of an atom of the film in Å, and the energy. Energies are in eV, over the table's lowest.", "rows": ["60 In3Zn 1.028 1.64 1.1 1.39", "61 InZn2 1.075 1.38 0.4 0.27", "62 In2Zn 0.969 2.31 0.3 1.23", "63 In3Zn 1.016 1.51 1.1 0.22", "64 InZn3 1.002 1.62 1.1 0.24", "65 SiZn2 1.020 1.62 0.6 0.70", "66 In2Si 1.054 1.46 1.2 0.50", "67 In2Si 1.029 1.49 0.4 1.16", "68 In3Zn 1.037 1.51 0.5 0.90", "69 In3Zn 1.033 1.42 0.7 0.42", "70 In2Si 1.006 1.73 0.8 0.92", "71 In2Zn2 0.980 1.77 1.1 0.18", "72 InZn3 0.990 1.71 1.3 0.07", "73 SiZn2 1.028 1.46 1.7 0.01", "74 In2Si 1.029 1.56 0.3 1.34", "75 InSiZn2 1.008 1.64 1.0 1.17", "76 InSi 0.981 1.90 1.1 0.77", "77 InZn3 1.006 1.68 0.9 0.27", "78 In3Zn2 1.014 1.50 1.0 1.00", "79 In2Zn2 1.049 1.50 0.9 1.02", "80 In3Zn 1.010 1.62 0.6 0.87", "81 In2Si 0.981 1.91 0.4 0.75", "82 In2Zn 0.973 2.24 0.9 0.46", "83 SiZn2 0.974 2.35 0.7 1.07", "84 In2Zn2 0.975 2.13 0.9 0.35", "85 In2Zn2 0.972 2.46 1.4 1.04", "86 In3Zn 0.995 1.69 0.8 0.92", "87 In4 0.974 1.83 0.9 1.17", "88 In3Zn 0.985 1.70 0.6 1.10", "89 SiZn2 1.012 1.55 0.5 0.85", "91 InSiZn 1.022 1.61 0.4 0.92", "92 SiZn3 1.043 1.55 0.6 1.52", "93 In3Zn 0.986 1.78 1.0 0.20", "94 In3Zn 0.990 2.02 1.1 0.77", "95 In2Zn2 0.969 2.55 1.1 0.10", "97 In2SiZn 1.026 1.55 0.4 1.23", "99 InSiZn 1.032 1.55 1.6 0.92", "100 In2SiZn 0.976 2.14 0.4 1.37", "101 InSiZn 0.983 1.83 0.7 0.70", "102 In2Zn 0.965 2.27 0.3 0.48", "103 In3Zn 0.984 1.80 0.5 1.08", "104 In3Zn 1.002 1.73 0.7 0.44", "105 In3Zn 0.976 1.91 1.1 0.56", "106 InSiZn 1.004 1.63 1.0 1.64", "107 In2SiZn 0.988 1.92 1.1 1.53", "108 In2Zn 0.976 2.07 0.6 0.51", "109 In3Zn 1.007 1.58 0.5 1.72", "110 In2Zn2 0.975 1.98 1.0 0.61", "111 In3 0.990 1.77 0.9 0.81", "113 InZn3 0.976 2.10 0.7 0.49", "114 In2Si 1.012 1.77 0.7 1.11", "115 InSiZn 0.996 1.65 0.3 1.70", "116 In2Si 1.009 1.70 1.1 1.40", "117 In2Si 0.994 1.72 0.3 1.98", "118 In2Zn2 0.968 2.50 0.8 0.97", "119 In3Zn 1.030 1.52 1.0 0.59", "120 In2Zn2 0.971 2.17 1.0 0.26", "121 In3Zn 1.016 1.50 1.2 0.79", "122 In4 0.989 1.68 1.1 0.79", "123 In2Zn2 0.975 2.14 1.0 0.62", "124 In2SiZn 0.995 1.63 1.0 1.39", "125 In4 1.020 1.53 0.4 0.88", "127 In3 0.968 2.21 0.2 1.00", "128 InZn3 0.975 1.94 1.2 0.66", "129 In4 0.979 1.75 1.2 0.74", "130 In3 0.982 1.99 0.7 0.00", "131 In2Si 1.004 1.70 0.9 0.84", "132 In2Si 1.027 1.59 0.5 0.98", "133 In2Zn2 0.979 1.89 0.9 0.84", "134 In2Zn2 1.046 1.55 0.7 0.39", "135 In2Zn2 1.011 1.52 0.8 0.73", "136 InSiZn 1.064 1.40 0.3 0.85", "137 InSi 1.060 1.41 0.4 0.27", "138 In2Si 0.992 1.78 0.4 0.53", "139 In2Si 0.992 1.74 0.4 0.78", "140 In2Si 0.976 2.31 0.4 1.38", "141 InSiZn 1.067 1.41 0.9 1.28", "143 InSiZn 0.994 1.73 0.3 1.15", "144 In4 0.987 1.89 0.9 1.13"], "mean_eV": 0.84, "standard_deviation_eV": 0.43, "mean_by_metals_eV": {"InZn3": "0.35 at 5 sites", "In2Zn2": "0.59 at 12 sites", "In3": "0.60 at 3 sites", "SiZn2": "0.66 at 4 sites", "In2Zn": "0.67 at 4 sites", "In3Zn": "0.80 at 15 sites", "In4": "0.94 at 5 sites", "In2Si": "1.05 at 13 sites", "InSiZn": "1.15 at 8 sites", "In2SiZn": "1.38 at 4 sites"}}, "O_on_which_no_minimum_was_kept": {"In2Si": 3, "InSiZn": 1, "In3Si": 1, "Si2": 1}, "cell's_gap_eV": {"r²SCAN": 1.38, "HSE06": 2.46, "DD-PBE0": 3.46, "HISS": 3.33, "HSE06, relaxed": 2.53}, "lowest_at_charge_+1": [{"site": "O 130 (In3)", "its_metals_in_the_perfect_film_(and_how_many_O_each_has)": "In at 2.07 Å (5 O), In at 2.08 Å (6 O), In at 2.30 Å (6 O)", "hydrogen_is": "a hydroxyl", "hydrogen": [{"nearest_O_Å": 0.982, "next_O_Å": 1.99, "between_those_O_Å": 2.95, "nearest_O's_metals": "In at 2.10 Å (5 O), In at 2.16 Å (6 O)", "Bader_charge_e": 0.6}], "H's_wavenumbers_cm⁻¹": [3424, 1136, 716], "film's_change": {"furthest_move": "O by 0.70 Å", "move_over_0.5_Å": "1 O and 1 In", "bonds_broken": "1 In–O and 1 Zn–O", "bonds_made": "2 In–O"}, "atoms_within_3.5_Å_xyz": "H 0.00 0.00 0.00; O -0.47 0.82 -0.26; O 1.37 -1.32 0.57; O 0.86 -0.90 -2.14; In 0.46 1.31 -2.08; In -1.22 1.70 1.56; In 2.22 0.17 1.75; O 0.26 0.73 2.73; O -1.14 -1.74 1.94; Zn -0.51 -2.33 -1.79; O -2.89 -0.06 0.80; Zn 0.19 -2.82 1.02; O 1.97 2.34 0.07; In 2.64 -1.76 -1.06; O -2.37 -1.36 -1.96; Si -2.69 -1.51 1.59", "formation_energy_eV": {"r²SCAN": -1.07, "HSE06": -0.92, "DD-PBE0": -0.51, "HISS": -0.62, "HSE06, relaxed": -0.88}}, {"site": "O 73 (SiZn2)", "its_metals_in_the_perfect_film_(and_how_many_O_each_has)": "Si at 1.61 Å (4 O), Zn at 1.94 Å (4 O), Zn at 1.96 Å (4 O)", "hydrogen_is": "a hydroxyl", "hydrogen": [{"nearest_O_Å": 1.026, "next_O_Å": 1.47, "between_those_O_Å": 2.49, "nearest_O's_metals": "Si at 1.64 Å (4 O), Zn at 2.00 Å (4 O)", "Bader_charge_e": 0.66}], "H's_wavenumbers_cm⁻¹": [2528, 1365, 980], "film's_change": {"furthest_move": "Zn by 1.67 Å", "move_over_0.5_Å": "1 Zn, 2 O and 1 In", "bonds_broken": "1 In–O and 3 Zn–O", "bonds_made": "1 In–O and 2 Zn–O"}, "atoms_within_3.5_Å_xyz": "H 0.00 0.00 0.00; O -0.28 0.03 -0.99; O 0.31 -0.26 1.41; Si -1.26 1.31 -1.31; Si -0.07 -1.82 1.58; O -1.02 2.20 0.07; Zn -0.42 -1.83 -1.71; O -0.66 -2.52 0.24; Zn 0.75 2.62 0.98; Zn 1.32 0.58 2.81; O 3.11 -0.32 0.45; O 2.46 0.48 -1.98; O 2.05 -2.12 -1.35; Si 2.97 -0.81 -1.11; O -2.80 0.80 -1.65; O -1.99 0.69 2.65; O -0.87 2.11 -2.64", "formation_energy_eV": {"r²SCAN": -1.06, "HSE06": -0.83, "DD-PBE0": -0.39, "HISS": -0.43, "HSE06, relaxed": -0.8}}], "lowest_H⁻_at_charge_−1,_from_147_starts": [{"hydrogen_is": "H on metal", "hydrogen": [{"nearest_O_Å": 2.476, "its_metals": "In at 1.73 Å (5 O)", "Bader_charge_e": -0.37}], "H's_wavenumbers_cm⁻¹": [1771, 593, 576], "film's_change": {"furthest_move": "O by 1.17 Å", "move_over_0.5_Å": "3 O", "bonds_broken": "2 In–O and 1 Zn–O", "bonds_made": "2 In–O and 1 Zn–O"}, "atoms_within_3.5_Å_xyz": "H 0.00 0.00 0.00; In 1.64 0.22 -0.50; O -2.12 1.15 -0.54; O -1.08 -2.45 -0.39; In -2.48 -1.10 0.28; O 1.99 0.65 1.87; O -1.33 -1.00 2.26; O 1.36 2.58 -0.44; O 2.21 -1.97 -0.59; In -0.78 2.97 -0.19; O -0.37 2.43 1.94; O 1.53 -0.01 -2.74; In 0.22 0.66 3.06; O -1.07 0.52 -2.96; Si -2.40 0.58 -2.08", "formation_energy_eV": {"r²SCAN": 0.59, "HSE06": 0.47, "DD-PBE0": 0.02, "HISS": 0.06, "HSE06, relaxed": 0.43}}, {"hydrogen_is": "H on metal", "hydrogen": [{"nearest_O_Å": 2.394, "its_metals": "Zn at 1.65 Å (3 O), In at 1.79 Å (4 O)", "Bader_charge_e": -0.43}], "H's_wavenumbers_cm⁻¹": [1874, 901, 662], "film's_change": {"furthest_move": "O by 1.97 Å", "move_over_0.5_Å": "6 O and 1 In", "bonds_broken": "3 In–O and 3 Zn–O", "bonds_made": "5 In–O and 1 Zn–O"}, "atoms_within_3.5_Å_xyz": "H 0.00 0.00 0.00; Zn 0.22 0.47 1.56; In 0.78 -1.04 -1.23; O -0.48 2.19 -0.83; O -2.19 -1.12 0.40; O 1.92 1.27 1.13; In -2.53 1.04 0.27; O -0.82 -0.76 -2.53; O 0.61 -2.75 -0.07; In 1.61 2.20 -0.78; O 0.01 -1.01 2.67; O -1.31 1.70 1.90; O 2.37 0.41 -1.58; In -1.00 -2.57 1.77; In -1.29 1.52 -2.77", "formation_energy_eV": {"r²SCAN": 0.73, "HSE06": 0.62, "DD-PBE0": 0.17, "HISS": 0.18, "HSE06, relaxed": 0.58}}], "level_(+1/−1)_with_H⁻_alone_at_−1,_from_the_conduction_edge_eV": {"r²SCAN": 0.83, "HSE06": 0.69, "DD-PBE0": 0.26, "HISS": 0.34, "HSE06, relaxed": 0.66}, "methods_agree_on_its_sign": true, "lowest_hydroxyls_beside_two_trapped_electrons_at_charge_−1,_from_277_starts": [{"hydrogen_is": "a hydroxyl", "hydrogen": [{"nearest_O_Å": 0.969, "next_O_Å": 2.57, "between_those_O_Å": 3.14, "nearest_O's_metals": "In at 2.16 Å (5 O), In at 2.23 Å (5 O), In at 2.63 Å (6 O)", "Bader_charge_e": 0.55}], "trapped_electrons": {"of_the_highest_filled_level": "In with 3 O has 24% (and gains 0.82 e), Zn with 3 O has 19% (and gains 0.37 e)", "closest_of_those_metals": "In–Zn at 2.59 Å, against 3.18 in the perfect film"}, "H's_wavenumbers_cm⁻¹": [3684, 849, 722], "film's_change": {"furthest_move": "O by 3.30 Å", "move_over_0.5_Å": "9 O and 2 Zn", "bonds_broken": "5 In–O and 4 Zn–O", "bonds_made": "3 In–O and 2 Zn–O"}, "atoms_within_3.5_Å_xyz": "H 0.00 0.00 0.00; O 0.66 -0.18 -0.68; In 0.35 -2.29 -0.99; O -2.25 0.98 -0.77; O -0.27 -2.38 0.99; O 1.55 -0.58 2.01; Zn -1.55 1.97 0.80; In 2.61 0.08 0.36; O -1.45 -1.40 -1.81; O -0.06 2.75 -0.22; In -1.05 0.49 -2.56; Si 0.55 -1.88 2.34; In -3.14 -0.93 -0.31; O 2.47 2.14 0.41; In -1.06 0.84 3.09; Si 1.25 3.17 0.66", "formation_energy_eV": {"r²SCAN": 0.3, "HSE06": 0.05, "DD-PBE0": -0.39, "HISS": -0.3, "HSE06, relaxed": 0.01}, "notes": ["It came from the search at a single site, whose runs are in that one's record.", "The film doesn't go back once this form is undone, but in r²SCAN stays 1.95 eV over where it began, which could hide a gain of its own."]}, {"hydrogen_is": "a hydroxyl", "hydrogen": [{"nearest_O_Å": 1.017, "next_O_Å": 1.51, "between_those_O_Å": 2.52, "nearest_O's_metals": "Zn at 1.98 Å (4 O), Zn at 2.00 Å (3 O), In at 2.20 Å (5 O)", "Bader_charge_e": 0.62}], "trapped_electrons": {"of_the_highest_filled_level": "In with 5 O has 24% (and gains 0.73 e), Zn with 3 O has 19% (and gains 0.37 e)", "closest_of_those_metals": "In–Zn at 2.71 Å, against 3.33 in the perfect film"}, "H's_wavenumbers_cm⁻¹": [2679, 1301, 1150], "film's_change": {"furthest_move": "O by 1.64 Å", "move_over_0.5_Å": "9 O", "bonds_broken": "3 In–O and 3 Zn–O", "bonds_made": "2 In–O and 2 Zn–O"}, "atoms_within_3.5_Å_xyz": "H 0.00 0.00 0.00; O 0.44 0.91 -0.10; O -0.69 -1.35 -0.08; Si -1.86 -0.72 -0.98; Zn 2.30 0.25 -0.23; Zn 0.19 1.62 1.76; O -1.29 0.28 -2.19; O 1.69 -1.19 -1.54; In 0.49 1.40 -2.25; O -2.72 0.10 0.11; In 0.64 -2.85 -0.55; In 0.60 -0.81 2.89; O 2.44 1.86 -1.44; O 1.34 -2.74 1.49", "formation_energy_eV": {"r²SCAN": 0.66, "HSE06": 0.38, "DD-PBE0": -0.04, "HISS": 0.06, "HSE06, relaxed": 0.34}, "notes": ["The film doesn't go back once this form is undone, but in r²SCAN stays 1.16 eV over where it began, which could hide a gain of its own."]}, {"hydrogen_is": "a hydroxyl", "hydrogen": [{"nearest_O_Å": 0.974, "next_O_Å": 1.9, "between_those_O_Å": 2.82, "nearest_O's_metals": "Zn at 2.02 Å (5 O), In at 2.11 Å (5 O)", "Bader_charge_e": 0.57}], "trapped_electrons": {"of_the_highest_filled_level": "In with 2 O has 38% (and gains 0.96 e)"}, "H's_wavenumbers_cm⁻¹": [3496, 1003, 832], "film's_change": {"furthest_move": "O by 1.19 Å", "move_over_0.5_Å": "3 O and 1 In", "bonds_broken": "5 In–O and 1 Zn–O", "bonds_made": "2 In–O and 1 Zn–O"}, "atoms_within_3.5_Å_xyz": "H 0.00 0.00 0.00; O 0.82 -0.33 -0.41; O -1.33 1.28 0.43; Zn 0.42 -0.46 -2.39; In 0.16 2.41 -0.61; In -1.94 -1.58 0.57; O -1.27 -1.39 -1.77; In 2.36 -0.49 1.03; O 1.38 1.05 2.02; In -0.75 1.43 2.44; O -0.34 1.49 -2.50; O -0.83 -0.67 2.94; O 2.13 2.12 -1.41; O -0.62 -3.37 0.36; In -2.33 0.72 -2.46", "formation_energy_eV": {"r²SCAN": 0.72, "HSE06": 0.45, "DD-PBE0": 0.04, "HISS": 0.21, "HSE06, relaxed": 0.41}, "notes": ["Here, in r²SCAN, the highest filled level lies over the conduction edge or within 0.3 eV of it, so in a larger cell the band may take its electrons.", "The film doesn't go back once this form is undone, but in r²SCAN stays 0.07 eV over where it began, which could hide a gain of its own."]}, {"hydrogen_is": "a hydroxyl", "hydrogen": [{"nearest_O_Å": 0.974, "next_O_Å": 2.08, "between_those_O_Å": 2.94, "nearest_O's_metals": "Zn at 2.19 Å (5 O), In at 2.26 Å (6 O), In at 2.41 Å (6 O)", "Bader_charge_e": 0.58}], "trapped_electrons": {"of_the_highest_filled_level": "In with 4 O has 27% (and gains 0.77 e), Zn with 4 O has 12% (and gains 0.19 e)", "closest_of_those_metals": "In–Zn at 2.59 Å, against 3.83 in the perfect film"}, "H's_wavenumbers_cm⁻¹": [3598, 910, 750], "film's_change": {"furthest_move": "In by 1.77 Å", "move_over_0.5_Å": "1 In", "bonds_broken": "1 In–O", "bonds_made": "1 In–O"}, "atoms_within_3.5_Å_xyz": "H 0.00 0.00 0.00; O -0.27 0.18 -0.92; O 0.00 -1.38 1.55; Zn 1.16 -1.27 -1.73; O 2.31 -1.06 0.14; In -2.58 -0.38 -0.57; O -2.21 -0.03 1.50; In -0.64 2.35 -1.43; Si -1.45 -1.29 2.25; In 2.21 0.16 2.00; O 2.23 1.95 0.65; O -0.29 3.00 0.57; Zn -1.90 1.99 1.35; O 0.59 1.78 2.62; O -2.61 1.85 -0.49; O -1.98 -2.30 -1.30; Si 1.08 2.79 1.44; In 1.43 -2.82 1.07", "formation_energy_eV": {"r²SCAN": 0.73, "HSE06": 0.63, "DD-PBE0": 0.26, "HISS": 0.51, "HSE06, relaxed": 0.56}, "notes": ["Here, in r²SCAN and HSE06, the highest filled level lies over the conduction edge or within 0.3 eV of it, so in a larger cell the band may take its electrons."]}], "that_level_with_the_lower_of_H⁻_and_a_hydroxyl_beside_two_trapped_electrons_eV": {"r²SCAN": 0.69, "HSE06": 0.48, "DD-PBE0": 0.06, "HISS": 0.16, "HSE06, relaxed": 0.45}, "methods_agree_on_that_one's_sign": true, "notes": ["The defect was undone at 53 minima of charge +1, and the film gained under 0.05 eV at each."], "run_times": ["rough r²SCAN relaxations of a search, in our DFT code, 145 runs (145 to 146 atoms): 68 to 2,347 s each on 4 vCPUs (AMD EPYC, Intel Xeon).", "r²SCAN single points at the search's sites, with the search for lower states, in our DFT code, 4 runs (146 atoms): 46 to 96 s each on one H100.", "r²SCAN relaxation and single point, in our DFT code, 15 runs (145 to 146 atoms): 144 to 523 s each on 8 vCPUs (AMD EPYC, Intel Xeon).", "single points in HSE06, DD-PBE0, HISS, with the search for lower states, in our DFT code, 27 runs (145 to 146 atoms): 35 to 67 s each on one H100.", "HSE06 relaxation and single point, in our DFT code, 13 runs (145 to 146 atoms): 19 to 39 s each on one H100.", "single points in r²SCAN, HSE06, DD-PBE0, HISS, with the search for lower states, in our DFT code (145 atoms): 92 s on one H100.", "single points in HSE06, with the search for lower states, in our DFT code (145 atoms): 34 s on one H100.", "the whole cell's rough r²SCAN force constants, by finite differences, in our DFT code, 21 runs (146 atoms): 92 to 179 s each on one H100.", "r²SCAN saddle search and single point, in our DFT code, 14 runs (146 atoms): 138 to 562 s each on 8 vCPUs (AMD EPYC, Intel Xeon).", "HSE06 saddle search and single point, in our DFT code, 14 runs (146 atoms): 25 to 38 s each on one H100.", "the molecule H₂ in each method, in our DFT code (2 atoms): 59 s on one H200.", "r²SCAN force constants by finite differences, in our DFT code, 12 runs (146 atoms): 136 to 990 s each on 8 vCPUs (AMD EPYC, Intel Xeon)."]}